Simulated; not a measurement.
{"formula": "K3Cd2RhO6", "space_group": "C2/m", "property": "relaxed structure and formation energy", "method": {"name": "r²SCAN", "program": "dft", "known_error": "On oxides and halides in our tests, it missed measured formation enthalpies by 0.07 eV per atom and volumes by 1% on average. Its competing phases and elements may have used any of our builds. Put on one zero, their energies agreed within 0.13 meV per atom in nine of ten, but about one magnetic run in fifty ended in another state."}, "notes": ["A learned potential took the relaxation's first steps, and DFT finished it. No distortion of lower symmetry was looked for, except any that an order of spins or orbitals brings, so the crystal may be unstable against one.", "The hull is built from a list of measured and predicted phases of these elements, in the same method. Most of those were relaxed by a learned potential and then loosely by DFT, which in a few left the potential's cell as it was.", "In our tests the cohesive energies of 22 transition metals missed by 0.4 eV per atom on average, and a compound carries its elements' errors in proportion.", "A label such as K1 counts that element's sites, in the structure's order.", "The formation energy is relative to bcc K, hcp Cd, fcc Rh and O₂ molecules.", "Our list of phases has no other structure of this formula, so none was compared.", "Without a U, r²SCAN can turn an insulating oxide or halide with moments into a metal.", "The calculation leaves out spin–orbit coupling, which is strong on Rh, and can change or remove the moments, and with them the order and any gap.", "r²SCAN can give a metal moments that are too large, or that the real one lacks, and can choose the wrong order."], "caution": "Some of these results are doubtful; see the notes after them.", "values": {"formation_energy_eV_per_atom": -1.28, "energy_above_hull_meV_per_atom": 0, "cohesive_energy_eV_per_atom": 3.54, "band_gap_eV": 0.0, "states_at_fermi_level_per_eV_per_atom": 0.17, "unenhanced_sommerfeld_coefficient_mJ_per_K2_per_mol_of_atoms": 0.4, "density_g_per_cm3": 5.25, "volume_Å3_per_atom": 14.27, "magnetic_order": "antiferromagnetic", "kind_of_order_is_decided_in_this_method": false, "net_moment_μB_per_formula_unit": 0.0, "dimensions_of_bonding": 3, "is_polar": false, "nearest_neighbours_Å": {"Rh–O": 2.0, "Cd–O": 2.33, "K–O": 2.61}, "neighbours": {"K1": "6 O (4 at 2.61 and 2 at 2.87 Å)", "K2": "6 O (2 at 2.62, 2 at 2.63 and 2 at 2.83 Å)", "Cd": "6 O (2 at 2.33 and 4 at 2.34 Å) [CdO₆ octahedron, angles 72 to 100°]", "Rh": "6 O at 2.00 Å [RhO₆ octahedron]", "O1": "1 Rh at 2.00 Å, 2 Cd at 2.34 Å and 3 K (2 at 2.63 and 1 at 2.87 Å)", "O2": "1 Rh at 2.00 Å, 2 Cd at 2.33 and 2.34 Å and 3 K (1 at 2.61, 1 at 2.62 and 1 at 2.83 Å)"}, "shortest_distances_of_other_pairs_Å": {"K–K": 3.27, "Cd–Cd": 3.32, "Cd–Rh": 3.33, "K–Cd": 3.51, "K–Rh": 3.54}, "lowest_mixture_of_other_formulas": [{"formula": "K3RhO4", "space_group": "P-1", "share_of_atoms": 0.667, "formation_energy_eV_per_atom": -1.291, "structure_is_by_analogy": true}, {"formula": "CdO", "space_group": "Fm-3m", "share_of_atoms": 0.333, "formation_energy_eV_per_atom": -1.257, "structure_is_from": "the Materials Project"}], "energy_above_that_mixture_meV_per_atom": -1}, "structure": {"cell": {"a": 5.775, "b": 9.989, "c": 6.241, "beta": 107.99}, "sites": [["K", "2a", 0, 0, 0], ["K", "4g", 0, 0.3272, 0], ["Cd", "4h", 0, 0.1661, 0.5], ["Rh", "2d", 0, 0.5, 0.5], ["O", "4i", 0.2745, 0, 0.6866], ["O", "8j", 0.2066, 0.3552, 0.6839]], "relaxed_in": "r²SCAN", "before_relaxation": {"source": "a calculated one from the Alexandria database", "space_group": "C2/m", "cell": {"a": 5.888, "b": 10.184, "c": 6.319, "beta": 108.2}, "sites": [["K", "2a", 0, 0, 0], ["K", "4g", 0, 0.3289, 0], ["Cd", "4h", 0, 0.1663, 0.5], ["Rh", "2d", 0, 0.5, 0.5], ["O", "4i", 0.2743, 0, 0.6862], ["O", "8j", 0.2068, 0.3553, 0.6849]]}}, "notes_on_the_results": {"notes": ["The states at the Fermi level are averaged over about 0.1 eV. Its bands overlap so little that this average may be what gives it most of them, so they and the Sommerfeld coefficient are only rough.", "Through its 6 O, Cd shares edges with 3 Cd and 3 Rh. Through its 6 O, Rh shares edges with 6 Cd. That count leaves out K.", "The magnetic order is undecided, since the lowest states are too close to rank with confidence.", "It has no gap, as the valence and conduction bands overlap, by at least 0.08 eV."]}, "run_times": {"relaxation_and_ground_state": ["The learned potential PET-MAD, first guess at the structure, which DFT may not use (12 atoms): 12 s on 4 vCPUs (Intel Xeon).", "r²SCAN single point, 5 runs (12 atoms): from 12 s (5×5×5 k-mesh, light settings) to 29 s (63 k-points, spin-polarised) on 4 vCPUs (Intel Xeon), summing to 1.9 min.", "r²SCAN single point, 12 runs (spin-polarised): from 9 s (12 atoms, 144 k-points, light settings) to 47 s (24 atoms, 288 k-points) on 16 vCPUs, summing to 5.2 min.", "r²SCAN relaxation (12 atoms, 240 k-points, spin-polarised, 6 steps): 30 s on 16 vCPUs (Intel Xeon).", "r²SCAN single point with band energies, 2 runs (24 atoms, 288 k-points, spin-polarised): 88 s (bands at 64 k-points) and 1.8 min (bands at 220 k-points) on 16 vCPUs (Intel Xeon).", "Together these used 2.5 vCPU-hours."]}}